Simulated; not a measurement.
{"formula": "BiAsO3", "space_group": "P2_1/m", "property": "spin–orbit splittings at the band edges", "method": {"name": "r²SCAN with spin–orbit coupling", "program": "dft", "known_error": "In our tests on 11 semiconductors with no atom heavier than tellurium, r²SCAN's split-off energies were typically 5% under the measured ones (in Carrier and Wei, arXiv:cond-mat/0403409), while its gaps are usually too narrow, and its spin splittings have had only one test against measurement (Sakano et al., arXiv:1205.3005)."}, "notes": ["The bands, and so the gap, were made self-consistent with spin–orbit coupling, with no atom moved.", "The crystal has an inversion, which with time reversal keeps every level twofold, so no band's spins are split.", "Coordinates of k are in the reciprocal axes of the conventional cell.", "The remaining notes are on the crystal's structure and ground state.", "The gap in r²SCAN+rVV10 is typically 20 to 30% too narrow, by our tests.", "With spin–orbit coupling a gap in r²SCAN+rVV10 is usually too narrow, so it needn't be nearer the real one than the gap without."], "values": {"r²SCAN_gap_without_the_coupling_eV": 1.93, "r²SCAN_gap_with_the_coupling_eV": 1.67, "valence_top_at": "zone-boundary point k = (0.5, 0, 0)", "conduction_bottom_at": "zone-boundary point k = (0, 0, 0.5)", "valence_spin_splitting_meV": 0, "valence_spin_splitting_coefficient_α_eV_Å": 0, "conduction_spin_splitting_meV": 0, "conduction_spin_splitting_coefficient_α_eV_Å": 0}, "structure": {"cell": {"a": 4.157, "b": 5.631, "c": 6.897, "beta": 93.56}, "sites": [["Bi", "2e", 0.1579, 0.25, 0.3219], ["As", "2e", 0.3938, 0.25, 0.8234], ["O", "2e", 0.138, 0.25, 0.0108], ["O", "4f", 0.2298, 0.0113, 0.6737]], "relaxed_in": "r²SCAN+rVV10", "starting_structure": "a calculated one from the Alexandria database"}, "ground_state": {"method": "r²SCAN+rVV10", "program": "dft", "energy_above_hull_meV_per_atom": 98, "magnetic_order": "none"}, "notes_on_the_results": {"notes": ["Without the coupling, neither edge is a threefold level that lies clear of the other bands, so no split-off energy is given.", "The remaining notes are on the crystal's structure and ground state.", "The crystal lies 98 meV per atom above another structure of this formula, one built by analogy with a form of SbAsO₃, in space group P2_1/c."]}, "run_times": {"this_property": ["r²SCAN single point, 2 runs (10 atoms): 5 s (60 k-points) and 10 s (240 k-points) on 4 vCPUs (Intel Xeon).", "r²SCAN single point with band energies, 2 runs (10 atoms, 60 k-points): 10 s (bands at 39 k-points) and 12 s (bands at 127 k-points) on 4 vCPUs (Intel Xeon).", "r²SCAN+SOC single point with band energies (10 atoms, 60 k-points, with a search for the band edges over many further k-points): 15 s on 16 vCPUs (Intel Xeon).", "Together these used 6.5 vCPU-minutes."]}}